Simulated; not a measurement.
{"formula": "RbCu2VS4", "space_group": "Ama2", "property": "effective masses", "method": {"name": "r²SCAN without spin–orbit coupling or phonons, as the bare bands' conductivity masses, averaged over each edge's carriers at 300 K", "program": "The DFT code and BoltzTraP2 26.3.1"}, "notes": ["A carrier's mass is the harmonic mean over directions.", "The distance to the next band is the least at one k-point, among the states within 0.1 eV of the edge.", "Coordinates of k are in the reciprocal axes of the conventional cell.", "The remaining notes are on the crystal's structure and ground state.", "r²SCAN puts Cu's and Ag's filled d levels too high, so such a compound's gap is typically 0.6 to 1.1 eV too narrow, and can close."], "caution": "Some of these results are doubtful; see the notes after them.", "structure": {"cell": {"a": 7.404, "b": 18.397, "c": 5.391}, "sites": [["Rb", "4b", 0.25, 0.1826, 0], ["Cu", "4a", 0, 0, 0.2629], ["Cu", "4b", 0.25, 0.396, 0.2464], ["V", "4b", 0.25, 0.3934, 0.7468], ["S", "4b", 0.25, 0.2991, 0.5096], ["S", "4b", 0.25, 0.4927, 0.5137], ["S", "8c", 0.0095, 0.3942, 0.9814]], "relaxed_in": "r²SCAN", "starting_structure": "a measured one from the Crystallography Open Database"}, "values": {"electron_mass_mₑ": 4.8, "electron_masses_by_direction_mₑ": {"along c": 2.7, "along b": 5.7, "along a": 14}, "electron_density_of_states_mass_mₑ": 7.1, "effective_density_of_conduction_states_at_300_K_per_cm3": 4.7e+20, "conduction_bottom_at": "Γ", "distance_to_the_next_conduction_band_eV": 0.0, "hole_mass_mₑ": 1.9, "hole_masses_by_direction_mₑ": {"along c": 1.1, "along a": 1.9, "along b": 7.2}, "hole_density_of_states_mass_mₑ": 2.9, "effective_density_of_valence_states_at_300_K_per_cm3": 1.2e+20, "valence_top_at": "zone-boundary point k = (0, 0.5, 0.5)", "distance_to_the_next_valence_band_eV": 0.01}, "ground_state": {"method": "r²SCAN", "program": "dft", "energy_above_hull_meV_per_atom": 0, "magnetic_order": "none"}, "notes_on_the_results": {"notes": ["The gap of these bands, 1.28 eV, is well under HSE06's with spin–orbit coupling, 2.14, so their edges may be other states than the real ones, or have other shapes."], "on_the_method": {"known_error": "We have no test on bands as narrow as its electrons', whose masses depend strongly on the functional, and whose real carriers often hop as small polarons."}}, "run_times": {"this_property": ["r²SCAN single point with band energies, 5 runs (16 atoms, 36 k-points): from 13 s (bands at 37 k-points) to 62 s (bands at 320 k-points) on 16 vCPUs (AMD EPYC), summing to 3.1 min.", "r²SCAN single point with band energies (16 atoms, 36 k-points, bands at 1 k-point): 19 s on 4 vCPUs (AMD EPYC).", "BoltzTraP2, band interpolation and Boltzmann transport (16 atoms, 8 bands, 476 irreducible k-points): 7 s on 4 vCPUs (AMD EPYC).", "Together these used 51 vCPU-minutes."]}}